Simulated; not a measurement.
{"formula": "KHBr", "space_group": "C2/m", "property": "relaxed structure and formation energy", "method": {"name": "r²SCAN+rVV10", "program": "dft"}, "notes": ["A learned potential took the relaxation's first steps, and DFT finished it. No distortion of lower symmetry was looked for, except any that an order of spins or orbitals brings, so the crystal may be unstable against one.", "The hull is built from a list of measured and predicted phases of these elements, in the same method. Most of those were relaxed by a learned potential and then loosely by DFT, which in a few left the potential's cell as it was.", "The formation energy leaves out zero-point energy, which matters with so much hydrogen.", "The formation energy is relative to bcc K, H₂ molecules and solid Br₂.", "Our list of phases has no other structure of this formula, so none was compared.", "The gap in r²SCAN+rVV10 is typically 20 to 30% too narrow, by our tests."], "values": {"formation_energy_eV_per_atom": -1.276, "energy_above_hull_meV_per_atom": 45, "cohesive_energy_eV_per_atom": 2.86, "band_gap_eV": 5.43, "gap_is_direct": false, "least_direct_gap_eV": 5.52, "density_g_per_cm3": 2.33, "volume_Å3_per_atom": 28.55, "magnetic_order": "none", "dimensions_of_bonding": 3, "is_polar": false, "nearest_neighbours_Å": {"H–H": 0.75, "H–Br": 2.94, "K–H": 3.02}, "neighbours": {"K": "4 H (1 at 3.02, 1 at 3.17 and 2 at 3.62 Å) and 5 Br at 3.22 to 3.27 Å", "H": "1 H at 0.75 Å and 4 K (1 at 3.02, 1 at 3.17 and 2 at 3.62 Å)", "Br": "1 H at 2.94 Å and 5 K at 3.22 to 3.27 Å"}, "lowest_mixture_of_other_formulas": [{"formula": "KBr", "space_group": "Fm-3m", "share_of_atoms": 0.667, "formation_energy_eV_per_atom": -1.979, "structure_is_from": "the Materials Project"}, {"formula": "H2", "space_group": "I4/mmm", "share_of_atoms": 0.333, "formation_energy_eV_per_atom": -0.004, "structure_is_from": "the Materials Project"}], "energy_above_that_mixture_meV_per_atom": 45}, "structure": {"cell": {"a": 8.694, "b": 6.055, "c": 6.513, "beta": 87.79}, "sites": [["K", "4i", 0.1909, 0, 0.2459], ["H", "4i", 0.4716, 0, 0.9582], ["Br", "4i", 0.1803, 0, 0.7441]], "relaxed_in": "r²SCAN+rVV10", "before_relaxation": {"source": "a calculated one from the Alexandria database", "space_group": "C2/m", "cell": {"a": 9.085, "b": 6.04, "c": 6.599, "beta": 90.13}, "sites": [["K", "4i", 0.1812, 0, 0.2479], ["H", "4i", 0.4693, 0, 0.9615], ["Br", "4i", 0.1787, 0, 0.7455]]}}, "notes_on_the_results": {"notes": ["The relaxed crystal is itself among the listed phases, one from Alexandria.", "No moments survive from a start with parallel spins.", "The band gap is indirect, from Γ to the zone-boundary point k = (0, 0, 0.5). The least direct gap lies at Γ. Here k is in the reciprocal axes of the conventional cell."], "on_the_method": {"known_error": "On compounds with a large volume per atom in our tests, it missed measured formation enthalpies by 0.06 eV per atom and volumes by 1.7% on average. Its competing phases and elements may have used any of our builds. Put on one zero, their energies agreed within 0.13 meV per atom in nine of ten, but about one magnetic run in fifty ended in another state."}}, "run_times": {"relaxation_and_ground_state": ["The learned potential PET-MAD, first guess at the structure, which DFT may not use (6 atoms): 12 s on 4 vCPUs (AMD EPYC).", "r²SCAN+rVV10 single point (6 atoms, 48 k-points, spin-polarised): 8 s on 4 vCPUs (Intel Xeon).", "r²SCAN+rVV10 relaxation, 2 runs (6 atoms): 6 s (60 k-points, 2 steps) and 11 s (48 k-points, 7 steps) on 4 vCPUs (Intel Xeon).", "r²SCAN+rVV10 relaxation (6 atoms, 216 k-points, 2 steps): 5 s on 16 vCPUs (Intel Xeon).", "r²SCAN+rVV10 single point with band energies, 2 runs (6 atoms, 60 k-points): 5 s (bands at 24 k-points) and 9 s (bands at 117 k-points) on 4 vCPUs (Intel Xeon).", "Together these used 4.7 vCPU-minutes."]}}